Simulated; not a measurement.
{"formula": "Cu2Al2TeSe3", "space_group": "C2", "property": "relaxed structure and formation energy", "method": {"name": "r²SCAN", "program": "dft", "known_error": "On compounds other than oxides and halides in our tests, it missed measured formation enthalpies by 0.06 eV per atom and volumes by 1.6% on average. Its competing phases and elements may have used one too. Put on one zero, their energies agreed within 0.13 meV per atom in nine of ten, but about one magnetic run in fifty ended in another state."}, "notes": ["A learned potential took the relaxation's first steps, and DFT finished it. No distortion of lower symmetry was looked for, except any that an order of spins or orbitals brings, so the crystal may be unstable against one.", "The values with spin–orbit coupling rest on a further run, with no atom moved. All the others leave it out.", "The hull is built from a list of measured and predicted phases of these elements, in the same method. Most of those were relaxed by a learned potential and then loosely by DFT, which in a few left the potential's cell as it was.", "In our tests the cohesive energies of 22 transition metals missed by 0.4 eV per atom on average, and a compound carries its elements' errors in proportion.", "A label such as Se1 counts that element's sites, in the structure's order.", "The formation energy is relative to fcc Cu, fcc Al, trigonal Te and trigonal Se.", "Our list of phases has no other structure of this formula, so none was compared.", "r²SCAN puts Cu's and Ag's filled d levels too high, so such a compound's gap is typically 0.6 to 1.1 eV too narrow, and can close."], "structure": {"cell": {"a": 12.59, "b": 5.707, "c": 5.71, "beta": 116.33}, "sites": [["Cu", "4c", 0.1308, 0, 0.8678], ["Al", "4c", 0.1294, 0.5241, 0.3908], ["Te", "2a", 0, 0.2559, 0], ["Se", "2b", 0, 0.7636, 0.5], ["Se", "4c", 0.25, 0.2647, 0.746]], "relaxed_in": "r²SCAN", "before_relaxation": {"source": "a calculated one from the Open Quantum Materials Database", "space_group": "C2", "cell": {"a": 12.663, "b": 5.748, "c": 5.744, "beta": 116.55}, "sites": [["Cu", "4c", 0.13, 0, 0.8687], ["Al", "4c", 0.1302, 0.524, 0.3931], ["Te", "2a", 0, 0.2562, 0], ["Se", "2b", 0, 0.764, 0.5], ["Se", "4c", 0.25, 0.2622, 0.7489]]}}, "values": {"formation_energy_eV_per_atom": -0.655, "energy_above_hull_meV_per_atom": 16, "cohesive_energy_eV_per_atom": 3.76, "band_gap_eV": 1.38, "gap_is_direct": true, "least_direct_gap_eV": 1.38, "density_g_per_cm3": 4.93, "volume_Å3_per_atom": 22.98, "magnetic_order": "none", "formation_energy_with_spin_orbit_eV_per_atom": -0.651, "band_gap_with_spin_orbit_eV": 1.34, "least_direct_gap_with_spin_orbit_eV": 1.34, "dimensions_of_bonding": 3, "is_polar": true, "nearest_neighbours_Å": {"Al–Se": 2.41, "Cu–Se": 2.42, "Cu–Te": 2.55}, "neighbours": {"Cu": "3 Se (1 at 2.42, 1 at 2.44 and 1 at 2.45 Å) and 1 Te at 2.55 Å [CuSe₃Te tetrahedron, angles 105 to 113°]", "Al": "3 Se (1 at 2.41, 1 at 2.42 and 1 at 2.43 Å) and 1 Te at 2.60 Å [AlSe₃Te tetrahedron]", "Te": "2 Cu at 2.55 Å and 2 Al at 2.60 Å", "Se1": "2 Al at 2.41 Å and 2 Cu at 2.42 Å", "Se2": "2 Al at 2.42 and 2.43 Å and 2 Cu at 2.44 and 2.45 Å"}, "shortest_distances_of_other_pairs_Å": {"Cu–Al": 3.84, "Cu–Cu": 3.93, "Al–Al": 3.95}, "lowest_mixture_of_other_formulas": [{"formula": "CuAlSe2", "space_group": "I-42d", "share_of_atoms": 0.75, "formation_energy_eV_per_atom": -0.753, "structure_is_from": "the Materials Project"}, {"formula": "CuAlTe2", "space_group": "I-42d", "share_of_atoms": 0.25, "formation_energy_eV_per_atom": -0.425, "structure_is_from": "the Materials Project"}], "energy_above_that_mixture_meV_per_atom": 16}, "notes_on_the_results": {"notes": ["Through its 1 Te and 3 Se, Cu shares corners with 4 Cu (Cu–Se/Te–Cu 107 to 112°) and 8 Al. Through its 1 Te and 3 Se, Al shares corners with 8 Cu and 4 Al (Al–Se/Te–Al 108 to 111°).", "No moments survive from a start with parallel spins.", "The band gap is direct, at Γ."]}, "run_times": {"relaxation_and_ground_state": ["The learned potential PET-MAD, first guess at the structure, which DFT may not use (8 atoms): 19 s on 4 vCPUs (AMD EPYC).", "r²SCAN single point, 3 runs (8 atoms): from 8 s (32 k-points) to 16 s (200 k-points) on 4 vCPUs, summing to 33 s.", "r²SCAN relaxation (8 atoms, 48 k-points, 4 steps): 9 s on 4 vCPUs (Intel Xeon 6975P-C).", "r²SCAN single point with band energies, 2 runs (8 atoms, 48 k-points): 9 s (bands at 5 k-points) and 12 s (bands at 86 k-points) on 4 vCPUs.", "r²SCAN+SOC single point with band energies (8 atoms, 32 k-points, bands at 9 k-points): 29 s on 4 vCPUs (Intel Xeon 6975P-C).", "Together these used 7.4 vCPU-minutes."]}}